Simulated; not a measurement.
{"fragment": "H2O2", "formula": "H2O2", "face": "Ir(111)", "about": "Part of a network of reactions for the thermal atomic layer deposition of Ir on itself. The slab was cut from the crystal at rev-vdW-DF2's lattice (a = 3.859 Å), and is 11.1 Å thick, with its lowest 67% of atoms held. In rev-vdW-DF2's tests of this slab with Cl, CO and an adatom, a finer k-mesh than the energies' moved an energy of adsorption by up to 0.02 eV (1.0%), a wider cell (where the site was the same) by 0.05 eV (2.3%), and more held layers by 0.06 eV (2.9%), where the percentages are of those energies' mean size.", "method": "Plane-wave PAW DFT. rev-vdW-DF2 made the structures and vibrations, from starts that learned potentials proposed, and r²SCAN+rVV10, optB88-vdW and RPBE are single points on those structures. optB88-vdW is close kin to rev-vdW-DF2, so their agreement shows little, and RPBE has no dispersion, so it binds large fragments too weakly. A star marks what is adsorbed. Each fragment is alone in its cell on a clean face, where a film that grows is crowded and rough. Energies are electronic, with no zero-point energy unless they say so. The slab is Ir96, with its lowest 64 atoms held, in a cell of 1.03 nm² by 27.5 Å, with a dipole correction. Its k-mesh is 2×2 shifted for structures and 3×3 shifted for energies, which are extrapolated from a Gaussian smearing of 0.2 eV. Each energy had a search for lower electronic states. rev-vdW-DF2's also tested for a magnet, and the other methods have spin only where it found one. Free molecules and solids were relaxed in rev-vdW-DF2 too, in cells and meshes of their own, and each method has one cutoff for them and the slab. Atoms count as bonded within 1.22 times the sum of their covalent radii plus 0.1 Å, and hollows of different stacking aren't told apart. Wavenumbers are with the slab held still, so by the reduced mass the stretch of a bond to one of its atoms is too low, by up to about half where that atom is much the lighter.", "search": "The learned potential PET-MAD relaxed 40 starts, which were made by docking it at random sites. It then tried 16 changes to the lowest. Another learned potential relaxed 96 more starts. DFT relaxed 2 of the proposed structures.", "known_errors": ["Against 9 binding energies of H, O and small molecules on Ru, Rh and Ir, derived from measurements, the mean absolute error was 0.33 eV (29% of the mean size) in rev-vdW-DF2, 0.49 (43%) in r²SCAN+rVV10, 0.33 (29%) in optB88-vdW and 0.29 (25%) in RPBE. In rev-vdW-DF2, all of them were too strong. RPBE's error is mostly that of NH₃ and two alkanes, which it binds too weakly or not at all. In rev-vdW-DF2, 7 differences between them of over 0.2 eV (0.61 on average) were 25% off, and 100% had the right sign. So rev-vdW-DF2 missed our pass mark (0.2 eV and 25%, with differences under 50% off and 85% right in sign). Trends between faces are barely tested. No measured case had a halogen, a precursor or a large ligand, or was on Mo or a compound.", "A random 75 early fragments were searched again, about three times as hard and from another seed. In rev-vdW-DF2 that found a state over 0.1 eV lower (3% of a mean formation energy) in 6 of them, by at most 0.8 eV. The larger ones among them had had about 50 to 65 starts on PET-MAD, where later ones have 112."], "first_starts_that_became_something_else_on_PET-MAD": {"2 OH*": 2}, "adsorption_energy_eV": {"reaction": "H2O2(g) → H2O2*", "rev-vdW-DF2": -0.66, "r²SCAN+rVV10": -0.84, "optB88-vdW": -0.66, "RPBE": -0.08, "range": "0.76 eV, 136% of their mean size (0.18 eV without RPBE)", "signs": "agree"}, "formation_energy_eV": {"reaction": "2 H2O(g) → H2O2* + H2(g)", "rev-vdW-DF2": 2.78, "r²SCAN+rVV10": 2.79, "optB88-vdW": 2.73, "RPBE": 3.42, "range": "0.69 eV, 24% of their mean size (0.06 eV without RPBE)", "signs": "agree"}, "desorption": {"about": "Whole, by detailed balance with an ideal gas, assuming that every collision sticks with no barrier, on 15 sites a nm². It may react sooner. The adsorbate's atoms vibrate harmonically on a rigid slab, with imaginary modes and those under 50 cm⁻¹ raised to that, which understates the entropy of what is loosely bound.", "°C": [200, 300, 400], "rev-vdW-DF2_zero_point_change_on_adsorbing_eV": 0.02, "free_energy_of_adsorption_at_10_Pa_eV": {"rev-vdW-DF2": [0.46, 0.69, 0.91], "r²SCAN+rVV10": [0.28, 0.51, 0.73], "optB88-vdW": [0.46, 0.68, 0.91]}, "log10_rate_constant_per_s": {"rev-vdW-DF2": [9.1, 10.2, 10.9], "r²SCAN+rVV10": [7.1, 8.6, 9.5], "optB88-vdW": [9.0, 10.1, 10.9], "range": [2.0, 1.6, 1.4]}, "unbound_at_this_structure_or_too_weakly_bound_for_a_rate_in": ["RPBE"]}, "in_rev-vdW-DF2": {"bonded": "O to 1 Ir", "bonds_to_the_slab_Å": {"O3–Ir(s)": [2.23]}, "own_bonds_Å": {"O1–H2": 1.0, "O1–O3": 1.48, "O3–H4": 0.99}, "bader_charge_e": 0.01, "bader_charges_e": {"O1": -0.52, "H2": 0.53, "O3": -0.57, "H4": 0.58}, "work_function_eV": {"clean": 5.75, "with_it": 5.67}, "d_band_centre_of_the_bonded_atoms_when_clean_eV": -2.13, "largest_move_of_a_slab_atom_Å": 0.05, "wavenumbers_cm-1": "45 80 97 174 229 297 605 728 1215 1355 3223 3456", "structure_Å": "O1 0.00 0.00 3.01; H2 -0.15 -0.64 2.26; O3 -0.02 1.28 2.27; H4 -0.94 1.60 2.44; Ir(s) 0.04 1.18 0.05"}, "run_times": ["a search for a fragment's poses with the learned potential PET-MAD (100 atoms): 318 s on 16 vCPUs (AMD EPYC).", "relaxations with a learned potential, and not DFT (100 atoms): 21 s on one shared H100.", "rev-vdW-DF2 relaxation of a slab, 3 runs (96 to 100 atoms): 58 to 287 s each on 16 vCPUs (AMD EPYC).", "rev-vdW-DF2 single point on a slab, with a search for lower electronic states, 3 runs (96 to 100 atoms): 30 to 839 s each on 16 vCPUs (AMD EPYC).", "r²SCAN+rVV10 single point on a slab, with a search for lower electronic states, 2 runs (96 to 100 atoms): 206 to 435 s each on 16 vCPUs (AMD EPYC).", "optB88-vdW single point on a slab, with a search for lower electronic states, 2 runs (96 to 100 atoms): 52 to 109 s each on 16 vCPUs (AMD EPYC).", "RPBE single point on a slab, with a search for lower electronic states, 2 runs (96 to 100 atoms): 39 to 85 s each on 16 vCPUs (AMD EPYC).", "rev-vdW-DF2 force constants of an adsorbate by finite differences in the DFT code (100 atoms): 841 s on 16 vCPUs (AMD EPYC)."]}